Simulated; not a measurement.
{"formula": "Fe3Co", "space_group": "Cmmm", "property": "orbital make-up of the electronic states", "method": {"name": "r²SCAN, with Löwdin's projections of the states", "program": "our DFT code", "known_error": "In our tests on 61 crystals, our DFT code and VASP agreed within 0.05 eV on a centre and 1 point on a share nine times in ten, but another choice of orbitals often changes a share by 10 to 60% of itself, and typically moves a centre by 0.1 eV, or by 0.3 for an early metal's d and 0.7 for a metal's p."}, "notes": ["Our DFT code projects the states on free atoms' orbitals, made orthogonal by Löwdin's method, and our own script averages over energy, so counts and shares are approximate.", "A shell's centre is the mean energy of the middle 80% of its filled states, over all its element's atoms, and its marks are the means around their 10% and 90% points. Its count includes its share of the bonds, so a formally empty shell has one too.", "Energies are from the Fermi level, and states are counted down to −12 eV. A shell may have gaps between its marks, so its centre is a mean and needn't be a level. Weight in a distant band can pull a mark far out, and the centre too.", "Densities of states are of both spins, and are converged to about 5%, except beside narrow peaks and in dips. Those at the Fermi level are averaged over about 0.1 eV, so beside a steep edge they take in its tail.", "The rest of the states lies in shells that aren't named, such as most elements' outer s, or in no orbital, as between the atoms. Most metals' empty p shells aren't projected on, so their neighbours' counts and shares take in part of that weight.", "The remaining notes are on the crystal's structure and ground state.", "r²SCAN puts the magnetic metals Cr, Fe and Co too low in energy beside many of their compounds, so one that has been made can seem unstable, most of all where that element is among its competing phases.", "r²SCAN can give a metal moments that are too large, or that the real one lacks, and can choose the wrong order."], "values": {"filled_shells": {"Fe 3d": {"electrons_per_atom": 6.8, "centre_eV": -2.55, "lower_mark_eV": -4.7, "upper_mark_eV": -0.9}, "Co 3d": {"electrons_per_atom": 7.8, "centre_eV": -2.59, "lower_mark_eV": -4.6, "upper_mark_eV": -1.1}}, "states_at_the_fermi_level_per_eV_per_atom": 0.38, "mean_states_per_eV_per_atom_in_ranges_from_the_fermi_level": {"−1.5 to 0 eV": 1.2, "−0.3 to 0 eV": 0.49, "0 to 0.3 eV": 0.36, "0 to 1.5 eV": 0.56}, "shares_at_the_fermi_level_percent": {"Fe 3d": 67, "Co 3d": 14, "the rest": 19}, "states_at_the_fermi_level_per_eV_per_atom_of_its_element": {"Fe 3d": 0.34, "Co 3d": 0.22}}, "structure": {"cell": {"a": 5.706, "b": 11.34, "c": 2.835}, "sites": [["Fe", "4e", 0.25, 0.25, 0], ["Fe", "4g", 0.2448, 0, 0], ["Fe", "4j", 0, 0.3758, 0.5], ["Co", "4j", 0, 0.1258, 0.5]], "relaxed_in": "r²SCAN", "starting_structure": "a calculated one from the Alexandria database"}, "ground_state": {"method": "r²SCAN", "program": "our DFT code", "energy_above_hull_meV_per_atom": 4, "magnetic_order": "ferromagnetic"}, "notes_on_the_results": {"notes": ["Within 1.5 eV of the Fermi level the density of states, per eV and atom and averaged over about 0.1 eV, is highest (1.98) at the lower end of that range. Within 1.5 eV of the Fermi level it is lowest (0.26) at +0.50 eV."]}, "run_times": {"this_property": ["Our DFT code, r²SCAN single point with density of states (8 atoms, 588 k-points, 3,887-point k-mesh for the density of states, spin-polarised): 44 s on 16 vCPUs (AMD EPYC)."]}}